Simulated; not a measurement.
{"formula": "BaCo2(P2O7)2", "space_group": "P-1", "property": "band gap", "method": {"name": "HSE06, without phonons or spin–orbit coupling", "program": "dft", "known_error": "In our tests on 44 magnetic insulators of 3d metals, HSE06 missed the measured gap, mostly an edge of absorption, by 0.7 eV on average, and was usually too wide."}, "notes": ["Whether the gap is direct is judged in the zone of the magnetic cell, which is twice as large as the crystal's primitive cell and folds its bands.", "Excitations within a partly filled d shell can absorb light far below this gap.", "The remaining notes are on the crystal's structure and ground state.", "r²SCAN+U can choose the wrong magnetic order, or give one to a crystal that really has none."], "values": {"band_gap_eV": 2.96, "gap_type": "direct", "least_direct_gap_eV": 2.96, "sizes_of_the_largest_moments_within_atomic_spheres_μB": {"Co": 3.16}}, "structure": {"cell": {"a": 6.124, "b": 6.25, "c": 7.849, "alpha": 96.1, "beta": 102.14, "gamma": 105.28}, "sites": [["Ba", "1a", 0, 0, 0], ["Co", "2i", 0.379, 0.6907, 0.2278], ["P", "2i", 0.1824, 0.4655, 0.8083], ["P", "2i", 0.4841, 0.2468, 0.3349], ["O", "2i", 0.0659, 0.6843, 0.2652], ["O", "2i", 0.2141, 0.6436, 0.9671], ["O", "2i", 0.2565, 0.5991, 0.6564], ["O", "2i", 0.3113, 0.3624, 0.2421], ["O", "2i", 0.3369, 0.3107, 0.8478], ["O", "2i", 0.4361, 0.0222, 0.2176], ["O", "2i", 0.475, 0.232, 0.5234]], "relaxed_in": "r²SCAN+U (U = 2.3 eV on Co)", "starting_structure": "a guess, made by putting other elements into another crystal's structure, and relaxing or resizing it with learned potentials"}, "ground_state": {"method": "r²SCAN+U", "program": "dft", "energy_above_hull_meV_per_atom": 13, "band_gap_eV": 1.61, "magnetic_order": "antiferromagnetic", "kind_of_order_is_decided_in_this_method": false}, "run_times": {"this_property": ["HSE06 single point with band energies (42 atoms, 18 k-points, bands at 7 k-points, spin-polarised): 2.6 min on 32 vCPUs (AMD EPYC)."]}}